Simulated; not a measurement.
{"material": "amorphous Al₅₈Si₂₂Sr₂₀ oxide", "family": "amorphous high-κ oxides", "design": {"base": "Al", "second": "Si", "second_percent": 22, "third": "Sr", "third_percent": 20, "fourth": null, "fourth_percent": 0, "nitrogen": 0}, "nominal_atomic_percent": {"Al": 23.11, "O": 60.16, "Si": 8.76, "Sr": 7.97}, "method": "One cell of this glass, which learned potentials quenched from the melt and DFT then relaxed. One cell's values scatter about the glass's. Springs kept the hot anions from pairing. So fast a quench leaves more disorder than a real glass has, and the composition may really crystallise or unmix. VASP then calculated the cells in r²SCAN+rVV10 at one k-point, without spin. A learned potential proposes how the ions follow a strain or a field, and directions in which it slides are pinned. That can leave one cell's modulus a fifth too high. The moduli are Voigt's averages, an upper bound. Neighbours are counted within 1.32 times the cation's usual distance to its three nearest anions, and their means are over the cations. The mean bond length averages each kind of bond's median. The formation energy is from the elements' crystals and molecules, with no correction. The electrons' responses are plain r²SCAN's. The spectrum is of independent electrons on a finer mesh, with the empty bands raised by HSE06's shift. Tauc's line is fitted where α is 30,000 to 200,000 per cm, and no gap is given where it ends well below the cells' lowest transitions. The index is at 633 nm, from ε∞ in a finite field, with that spectrum's dispersion.", "check_against_measurements": {"summary": "Against measurements on dense films and bulk glasses of oxides and oxynitrides, this method's mean error, and its root-mean-square error in a change, were: density 1% low and 5% (45 cases); Young's modulus 18% low and 21% (29 cases); index 1% high and 3% (34 cases); dielectric constant κ 3% low and 37% (76 cases); Tauc gap 13% low and 23% (31 cases, and 1 with no value). Over amorphous materials of all sorts, they were 1% high and 2% for 50 bond lengths, and 1% high and 13% for 53 coordination numbers. No formation energy or thermal conductivity was compared.", "properties": {"density": {"bar": "met", "least_change_taken_as_resolved": "12%"}, "Young's modulus": {"bar": "missed, with an error in a change of 21% (23% among films), against a bar of 11% and 64% for predicting no change", "least_change_taken_as_resolved": "26%"}, "refractive index": {"bar": "missed, with an error in a change of 4.1% among films, against a bar of 3.5% and 19% for predicting no change", "least_change_taken_as_resolved": "7%"}, "dielectric constant κ": {"bar": "missed, with an error in a change of 37% (45% among films), against a bar of 15% and 90% for predicting no change", "least_change_taken_as_resolved": "57%"}, "Tauc gap": {"bar": "missed, with an error in a change of 23%, against a bar of 9% and 39% for predicting no change", "least_change_taken_as_resolved": "26%"}, "mean bond length": {"bar": "missed, with an error in a change of 2.7% among films, against a bar of 2% and 22% for predicting no change", "least_change_taken_as_resolved": "4%"}, "mean coordination number": {"bar": "missed, with an error in a change of 13% (15% among films), against a bar of 10% and 69% for predicting no change", "least_change_taken_as_resolved": "17%"}}}, "atoms_in_the_cell": {"Al": 24, "O": 62, "Si": 9, "Sr": 8}, "density_g_per_cm3": 3.05, "youngs_modulus_gpa": 86.192, "mean_coordination": 4.732, "mean_bond_length_angstrom": 1.994, "formation_energy_ev_per_atom": -3.197, "static_dielectric_constant": 7.468, "refractive_index": 1.601, "tauc_gap_ev": 5.787, "bulk_modulus_gpa": 59.124, "shear_modulus_gpa": 34.284, "electronic_dielectric_constant": 2.525, "hse06_gap_between_levels_at_gamma_ev": 5.333, "failures": [], "structure_from_the_learned_potential": {"cubic_cell_side_angstrom": 11.248, "positions_angstrom": {"Al": [[3.554, 8.717, 9.512], [7.904, 8.414, 4.837], [9.649, 10.743, 9.983], [5.651, 10.65, 3.736], [10.166, 9.564, 6.739], [2.909, 3.174, 7.699], [5.269, 8.408, 1.275], [10.129, 0.781, 2.66], [9.611, 1.687, 5.685], [8.12, 3.245, 1.395], [10.06, 8.965, 2.61], [3.241, 6.968, 0.461], [3.69, 5.13, 9.841], [0.438, 4.093, 6.052], [9.529, 5.358, 10.545], [7.652, 1.289, 8.511], [5.774, 3.988, 7.824], [7.414, 1.982, 3.514], [3.415, 0.727, 10.074], [1.027, 8.383, 4.517], [10.416, 6.071, 7.73], [1.104, 4.627, 0.447], [7.886, 10.895, 5.971], [8.929, 3.91, 7.367]], "O": [[5.335, 5.535, 8.643], [2.76, 0.005, 3.533], [4.648, 10.636, 5.166], [4.766, 3.88, 10.586], [2.865, 1.764, 8.763], [7.2, 4.511, 6.849], [9.189, 4.38, 0.702], [10.685, 9.994, 8.528], [4.546, 8.098, 8.028], [7.017, 7.072, 7.538], [1.693, 7.529, 1.071], [4.641, 6.779, 1.54], [3.605, 10.466, 9.254], [2.641, 8.936, 4.966], [8.666, 9.364, 10.45], [4.542, 3.112, 7.026], [7.31, 3.7, 2.947], [11.02, 0.558, 10.436], [10.256, 7.566, 1.505], [7.973, 1.373, 5.06], [5.044, 1.181, 10.592], [2.763, 5.138, 0.235], [0.334, 1.166, 1.756], [9.417, 10.507, 2.137], [8.486, 6.7, 10.645], [8.701, 1.764, 2.186], [9.611, 4.816, 8.806], [2.744, 4.686, 8.485], [7.195, 6.757, 4.996], [2.346, 0.13, 6.127], [10.593, 1.376, 4.244], [2.896, 4.43, 3.379], [9.763, 0.037, 6.403], [0.737, 3.023, 11.137], [8.797, 2.213, 7.643], [1.829, 8.563, 8.723], [5.117, 9.696, 2.406], [0.477, 4.296, 4.344], [0.432, 9.273, 3.161], [8.525, 9.126, 6.35], [2.228, 0.783, 0.096], [6.964, 0.165, 7.373], [3.518, 6.891, 9.96], [7.118, 9.989, 4.547], [9.155, 8.025, 3.748], [9.176, 5.851, 6.494], [0.655, 5.134, 2.058], [0.161, 8.627, 6.03], [0.01, 5.934, 10.901], [6.48, 2.703, 8.96], [1.576, 2.881, 6.565], [10.077, 3.392, 6.093], [6.829, 2.711, 0.39], [0.584, 5.536, 6.964], [6.997, 8.479, 0.926], [10.553, 7.53, 8.538], [1.419, 6.681, 4.166], [6.133, 0.94, 3.029], [3.908, 8.804, 0.123], [0.13, 8.71, 10.718], [6.358, 7.897, 9.843], [8.309, 0.617, 9.944]], "Si": [[5.756, 7.158, 8.544], [1.502, 5.219, 3.461], [0.284, 8.645, 9.105], [0.211, 7.403, 0.475], [7.578, 6.109, 6.401], [0.722, 1.433, 0.203], [5.743, 2.624, 10.475], [3.023, 10.518, 4.938], [7.72, 8.089, 10.764]], "Sr": [[2.517, 7.021, 6.891], [2.279, 10.02, 1.646], [4.826, 4.467, 1.993], [7.201, 11.12, 0.911], [9.535, 5.696, 3.069], [4.582, 0.389, 7.316], [0.862, 0.765, 7.821], [1.707, 2.031, 4.046]]}}, "structure_relaxed_by_dft": {"cubic_cell_side_angstrom": 11.219, "positions_angstrom": {"Al": [[3.564, 8.705, 9.489], [7.835, 8.401, 4.824], [9.623, 10.698, 9.974], [5.623, 10.661, 3.729], [10.122, 9.532, 6.724], [2.912, 3.16, 7.653], [5.246, 8.394, 1.286], [10.09, 0.765, 2.651], [9.591, 1.684, 5.673], [8.138, 3.249, 1.398], [9.99, 8.921, 2.599], [3.231, 6.949, 0.46], [3.677, 5.122, 9.795], [0.439, 4.071, 6.016], [9.513, 5.346, 10.501], [7.657, 1.285, 8.507], [5.774, 3.976, 7.803], [7.387, 2.015, 3.524], [3.431, 0.738, 10.056], [0.999, 8.34, 4.508], [10.393, 6.079, 7.672], [1.091, 4.618, 0.415], [7.869, 10.876, 5.957], [8.917, 3.879, 7.356]], "O": [[5.319, 5.521, 8.608], [2.734, 11.189, 3.524], [4.628, 10.583, 5.158], [4.747, 3.875, 10.538], [2.883, 1.764, 8.735], [7.21, 4.5, 6.843], [9.217, 4.364, 0.695], [10.633, 9.959, 8.507], [4.54, 8.094, 7.982], [7.041, 7.048, 7.57], [1.685, 7.493, 1.086], [4.624, 6.763, 1.548], [3.65, 10.449, 9.25], [2.616, 8.88, 4.964], [8.649, 9.31, 10.413], [4.55, 3.099, 6.983], [7.35, 3.734, 2.955], [11.0, 0.537, 10.399], [10.203, 7.529, 1.496], [7.944, 1.391, 5.067], [5.058, 1.187, 10.581], [2.751, 5.13, 0.207], [0.324, 1.15, 1.744], [9.374, 10.469, 2.109], [8.412, 6.643, 10.599], [8.664, 1.749, 2.189], [9.592, 4.818, 8.754], [2.735, 4.676, 8.431], [7.084, 6.769, 5.019], [2.332, 0.094, 6.136], [10.564, 1.361, 4.23], [2.906, 4.403, 3.34], [9.737, 0.029, 6.378], [0.726, 3.014, 11.081], [8.834, 2.183, 7.648], [1.838, 8.591, 8.716], [5.124, 9.715, 2.381], [0.485, 4.259, 4.308], [0.39, 9.236, 3.163], [8.479, 9.102, 6.334], [2.233, 0.791, 0.094], [6.963, 0.168, 7.372], [3.522, 6.882, 9.919], [7.1, 9.999, 4.522], [9.088, 7.984, 3.742], [9.165, 5.898, 6.424], [0.651, 5.11, 2.028], [0.137, 8.568, 6.029], [0.014, 5.933, 10.85], [6.489, 2.704, 8.94], [1.573, 2.855, 6.528], [10.031, 3.404, 6.044], [6.816, 2.753, 0.411], [0.583, 5.521, 6.91], [6.977, 8.452, 0.936], [10.564, 7.484, 8.563], [1.396, 6.65, 4.134], [6.074, 1.003, 3.053], [3.882, 8.777, 0.136], [0.145, 8.717, 10.718], [6.306, 7.903, 9.831], [8.288, 0.61, 9.951]], "Si": [[5.738, 7.147, 8.522], [1.505, 5.191, 3.425], [0.291, 8.639, 9.1], [0.205, 7.382, 0.483], [7.561, 6.108, 6.395], [0.719, 1.428, 0.193], [5.748, 2.636, 10.453], [3.003, 10.461, 4.935], [7.685, 8.054, 10.738]], "Sr": [[2.504, 7.009, 6.889], [2.224, 9.988, 1.626], [4.863, 4.451, 2.001], [7.148, 11.091, 0.92], [9.561, 5.639, 3.125], [4.585, 0.374, 7.302], [0.856, 0.761, 7.822], [1.703, 2.007, 4.002]]}}, "run_times": ["melt and quench on the learned potential PET-MAD-S 1.6, 6 runs (98 to 105 atoms): 3,847 to 4,562 s each on 4 vCPUs (Intel Xeon).", "r²SCAN+rVV10 relaxation in VASP, 6 runs (98 to 105 atoms): 353 to 1,071 s each on 16 vCPUs (AMD EPYC, Intel Xeon).", "r²SCAN response to a field in VASP, 4 runs (98 to 103 atoms): 1,012 to 1,954 s each on 16 vCPUs (AMD EPYC, Intel Xeon).", "r²SCAN+rVV10 force constants in VASP, 4 runs (98 to 103 atoms): 470 to 804 s each on 16 vCPUs (AMD EPYC, Intel Xeon).", "r²SCAN+rVV10 elastic constants in VASP, 6 runs (98 to 105 atoms): 676 to 1,190 s each on 16 vCPUs (AMD EPYC, Intel Xeon).", "HSE06 levels in VASP, 4 runs (98 to 103 atoms): 92 to 159 s each on 16 vCPUs (Intel Xeon).", "r²SCAN optical spectrum in VASP, 4 runs (98 to 103 atoms): 391 to 668 s each on 16 vCPUs (AMD EPYC, Intel Xeon)."]}